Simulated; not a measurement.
{"formula": "AgSbO3", "space_group": "Fd-3m", "property": "relaxed structure and ground state", "method": {"name": "r²SCAN0", "program": "dft", "in_general": "The crystal is relaxed with density functional theory in a plane-wave PAW code, using r²SCAN0, a hybrid of r²SCAN with a quarter of exact exchange, with spin. DFT starts from a learned potential's guess (PET-MAD or PET-OMat) where that lies near the starting structure, and from the starting structure too where the guess goes far. A few collinear magnetic orders are tried wherever a moment survives, and the relaxation keeps the starting symmetry unless such an order lowers it. All this is at 0 K, for perfectly ordered crystals, without zero-point energy, spin–orbit coupling, a Hubbard U or long-range dispersion forces. Here r²SCAN relaxes each crystal first and searches its magnetic orders. r²SCAN0 then relaxes it again on a coarser k-mesh, and its energy is corrected to the usual mesh by the change that r²SCAN shows between the two. In HSE06, where we tested it, that leaves an error of about 2 meV per atom in an insulator, and up to 20 in a metal. Where both functionals give a crystal no moments and a gap of over 0.15 eV, and r²SCAN shows that the coarser mesh displaces its structure, that is corrected in the same way.", "caveats": ["r²SCAN0 is meant for wide gaps. In our tests, those that it put under 5 eV were 0.8 eV too wide on average."]}, "values": {"volume_Å3_per_atom": 13.32, "density_g_per_cm3": 6.92, "formation_energy_eV_per_atom": -1.181, "band_gap_eV": 3.45, "least_direct_gap_eV": 3.46, "magnetic_order": "none"}, "structure": {"origin_choice": 2, "cell": {"a": 10.213}, "sites": [["Ag", "16c", 0, 0, 0], ["Sb", "16d", 0.5, 0.5, 0.5], ["O", "48f", 0.4272, 0.125, 0.125]], "relaxed_in": "r²SCAN0", "starting_structure": "a measured one from the Crystallography Open Database", "before_relaxation": {"space_group": "Fd-3m", "origin_choice": 2, "cell": {"a": 10.244}, "sites": [["Ag", "16c", 0, 0, 0], ["Sb", "16d", 0.5, 0.5, 0.5], ["O", "48f", 0.426, 0.125, 0.125]]}}, "measured": ["Measured at 298 K: a = 10.244 Å (Laurita et al., Inorganic Chemistry, 2013; COD 4336321). The relaxed volume is 0.9% smaller. In the measured cell, the relaxed fractional coordinates put every atom within 0.02 Å of its measured place."], "notes_on_the_results": {"notes": ["Relaxed AgSbO₃: space group Fd-3m, 20 atoms in the primitive cell, 13.32 Å³ per atom, 6.92 g/cm³", "Neighbours: Ag has 6 O at 2.56 Å. Sb has 6 O at 1.95 Å [SbO₆ octahedron, angles 86 to 94°]. O has 2 Sb at 1.95 Å (135° apart) and 2 Ag at 2.56 Å. The shortest Ag–Ag distance is 3.61 Å, Ag–Sb 3.61 Å and Sb–Sb 3.61 Å.", "Formation energy: −1.181 eV per atom, from fcc Ag (space group Fm-3m), rhombohedral Sb (space group R-3m) and O₂ molecules.", "Magnetism: no moments. No lower state with moments came from a search in r²SCAN, or from a start with high spins in r²SCAN0.", "r²SCAN had relaxed the crystal to 13.60 Å³ per atom.", "Band gap (r²SCAN0): 3.45 eV, indirect, from L to Γ. The least direct gap is 3.46 eV, at Γ. On this structure r²SCAN's gap is 1.16 eV, and direct. r²SCAN0 is meant for wide gaps. In our tests, those that it put under 5 eV were 0.8 eV too wide on average."]}, "run_times": {"this_calculation": ["r²SCAN single point, 6 runs (20 atoms): from 6 s (4×4×4 k-mesh, spin-polarised) to 12 s (6×6×6 k-mesh) on 4 vCPUs, summing to 53 s.", "r²SCAN relaxation, 2 runs (20 atoms): 9 s (4×4×4 k-mesh, 6 steps) and 9 s (5×5×5 k-mesh, 2 steps) on 4 vCPUs.", "r²SCAN0 single point, 3 runs (20 atoms): from 26 s (3×3×3 k-mesh) to 84 s (3×3×3 k-mesh, spin-polarised) on 16 vCPUs (Intel Xeon), summing to 2.6 min.", "r²SCAN0 single point, 2 runs (20 atoms, 3×3×3 k-mesh): 48 s (spin-polarised) and 85 s on 16 vCPUs.", "PBEsol+U single point (20 atoms, 2×2×2 k-mesh, spin-polarised): 4 s on 4 vCPUs (AMD EPYC 9R45).", "r²SCAN0 relaxation (20 atoms, 3×3×3 k-mesh, 5 steps): 60 s on 16 vCPUs (AMD EPYC).", "r²SCAN single point with band energies, 2 runs (20 atoms, 4×4×4 k-mesh): 9 s (bands at 20 k-points) and 9 s (bands at 6 k-points) on 4 vCPUs (AMD EPYC).", "Together these used 99 vCPU-minutes."]}}